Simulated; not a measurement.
{"formula": "FeCo7", "space_group": "P4/mmm", "property": "electric field gradients and quadrupole couplings", "method": {"name": "r²SCAN", "program": "dft", "known_error": "In our tests on 74 crystals, none a known magnet or with a U, 83 quadrupole couplings lay typically 10% from the measured ones, but small ones can be far off, and in four salts with nearly degenerate d orbitals Fe's Mössbauer splittings were mostly 1.6 to 3 times too large."}, "notes": ["The gradients are for atoms at rest. Vzz is the tensor's principal value of largest size. A coupling is the size of eQVzz/h, for the isotope's tabulated quadrupole moment Q (Stone, IAEA, INDC(NDS)-0833, 2021). A site's number counts its element's sites in the structure's order.", "The gradients are those of the magnetic state, whose order, uneven filling of the orbitals or slight distortion can give a site a gradient or an asymmetry that the structure's symmetry forbids. Where it makes a site's atoms differ, the largest is given. An NQR line leaves out the hyperfine field of that order, which would split it.", "The remaining notes are on the crystal's structure and ground state.", "r²SCAN puts the magnetic metals Cr, Fe and Co too low in energy beside many of their compounds, so one that has been made can seem unstable, most of all where that element is among its competing phases.", "r²SCAN can give a metal moments that are too large, or that the real one lacks, and can choose the wrong order."], "caution": "Some of these results are doubtful; see the notes after them.", "structure": {"cell": {"a": 4.978, "c": 3.536}, "sites": [["Fe", "1a", 0, 0, 0], ["Co", "1c", 0.5, 0.5, 0], ["Co", "2f", 0, 0.5, 0], ["Co", "4k", 0.2529, 0.2529, 0.5]], "relaxed_in": "r²SCAN", "starting_structure": "a calculated one from the Alexandria database"}, "values": {"sites": {"Fe": {"Vzz_1e21_V_per_m2": -0.16, "asymmetry": 0.0}, "Co1": {"Vzz_1e21_V_per_m2": 0.49, "asymmetry": 0.0, "Vzz_axis": "along c", "isotope": "59Co", "quadrupole_coupling_size_MHz": 4.96, "highest_NQR_line_MHz": 1.06}, "Co2": {"Vzz_1e21_V_per_m2": -2.65, "asymmetry": 0.04, "Vzz_axis": "at right angles to c (towards a neighbouring Fe)", "isotope": "59Co", "quadrupole_coupling_size_MHz": 26.9, "highest_NQR_line_MHz": 5.76}, "Co3": {"Vzz_1e21_V_per_m2": 1.29, "asymmetry": 0.2, "Vzz_axis": "at right angles to c", "isotope": "59Co", "quadrupole_coupling_size_MHz": 13.1, "highest_NQR_line_MHz": 2.8}}}, "ground_state": {"method": "r²SCAN", "program": "dft", "energy_above_hull_meV_per_atom": 45, "magnetic_order": "ferromagnetic"}, "notes_on_the_results": {"notes": ["At Co1, a coarser mesh of k-points changes the gradient by 5%.", "By Löwdin's projections, Co1's d orbitals hold 7.76 electrons, and dxy + dx²−y² − (dxz + dyz)/2 − dz² is +0.02, with z along the axis of Vzz; Co2's d orbitals hold 7.77 electrons, and dxy + dx²−y² − (dxz + dyz)/2 − dz² is −0.10, with z along the axis of Vzz; Co3's d orbitals hold 7.77 electrons, and dxy + dx²−y² − (dxz + dyz)/2 − dz² is +0.05, with z along the axis of Vzz. These counts move charge from anions to cations, so they compare only between sites with like neighbours, and to about 0.03 electron. A positive imbalance makes Vzz more positive, but uneven p orbitals, which aren't counted, often outweigh it.", "At Fe, a coarser mesh of k-points may change the gradient by up to a quarter, or by 0.04 × 10²¹ V/m² where it is small."]}, "run_times": {"this_property": ["r²SCAN single point with electric field gradients, 2 runs (8 atoms, spin-polarised): 39 s (2,106 k-points) and 81 s (4,536 k-points) on 16 vCPUs (AMD EPYC).", "r²SCAN single point (8 atoms, 980 k-points, spin-polarised): 92 s on 4 vCPUs (AMD EPYC).", "Together these used 38 vCPU-minutes."]}}